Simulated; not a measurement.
{"formula": "Ca5Zn2N", "space_group": "Pnma", "property": "Bader charges", "method": {"name": "r²SCAN, with Bader's analysis of the density", "program": "our DFT code", "known_error": "In our tests on over 100 crystals, our DFT code's and VASP's mean charges of an element differed by 0.01 e in the median, and by about 0.3 e at most, in perchlorates, where our DFT code's match a calculation with all the electrons."}, "notes": ["Sites are numbered by element in the order of the structure's list, and are given only where an element's atoms differ by 0.05 e or more.", "A Bader charge is not an oxidation state: in a salt it's usually smaller, and in an alloy it also counts how the atoms share the space.", "Our own script averages the atoms' charges, and gives any maximum of the density on a bond between two like atoms of a non-metal or metalloid to those atoms."], "caution": "Some of these results are doubtful; see the notes after them.", "structure": {"cell": {"a": 9.015, "b": 6.813, "c": 13.642}, "sites": [["Ca", "4a", 0, 0, 0], ["Ca", "4c", 0.0522, 0.25, 0.2067], ["Ca", "4c", 0.2706, 0.25, 0.884], ["Ca", "8d", 0.1569, 0.5001, 0.6042], ["Zn", "4c", 0.2025, 0.25, 0.4088], ["Zn", "4c", 0.4641, 0.25, 0.7081], ["N", "4c", 0.1781, 0.25, 0.0544]], "relaxed_in": "r²SCAN", "starting_structure": "a calculated one from the Alexandria database"}, "values": {"mean_charges_e": null}, "ground_state": {"method": "r²SCAN", "program": "our DFT code", "energy_above_hull_meV_per_atom": 67, "magnetic_order": "ferrimagnetic", "kind_of_order_is_decided_in_this_method": false}, "notes_on_the_results": {"notes": ["A run for this analysis departs from the ground state's: a moment differs by 0.24 μB. So one of the two isn't converged, or they are in different states. For that reason its figures, which follow, don't count as the crystal's values.", "Bader charges, in e, as each element's mean: Ca +1.27, Zn −2.12 and N −2.09.", "Where an element's atoms differ, their charges by site are: Ca1 +1.30, Ca2 +1.25, Ca3 +1.28, Ca4 +1.24, Zn1 −2.23 and Zn2 −2.00.", "The atoms' regions have mean volumes, in Å³, of: Ca 17.1, Zn 51.6 and N 20.8.", "The remaining notes are on the crystal's structure and ground state.", "The magnetic order is undecided, since the lowest states are too close to rank with confidence. DFT often gives a metal weak moments that the real one lacks, so this one's may not be real."]}, "run_times": {"this_property": ["Our DFT code, r²SCAN single point with Bader charges, 2 runs (32 atoms, 108 k-points, spin-polarised): 4.8 to 7.1 min each on 16 vCPUs (Intel Xeon)."]}}